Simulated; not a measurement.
{"formula": "Ba4AlAs4", "space_group": "P4_2/nmc", "property": "optical response and colour of a metal", "method": {"name": "r²SCAN+rVV10", "program": "dft", "known_error": "In our tests on 21 metals, its reflectance near 633 nm missed the measured one by 4 percentage points in the median, but by 19 to 28 in copper, TiN and AuAl₂, and in an earlier test by 38 in VN."}, "notes": ["The spectrum is that of independent particles, without local fields or spin–orbit coupling. The free electrons' damping isn't calculated, but taken as 0.1 eV. The transitions between bands are smeared by 0.1 eV, and their lifetimes, which would smooth peaks and dips, are left out.", "A reflectance is a flat surface's at normal incidence, and the colour is that of its mirror reflection in daylight. They and ε are means over polarisations. The film is free-standing and has that mean ε, and the sunlight is AM1.5G. The sphere is far smaller than the wavelength, and a value for a range is a mean over photon energy.", "The lowest plasmon is taken as the first energy at which ε₁ rises through zero with an ε₂ under 2, or under 5 if that zero is sharp. The strongest peak of energy loss can lie far higher. Over 8 eV ε₁ often grazes zero, so the plasmon can be many eV wide, and another zero could have counted. Its energy hasn't been tested against measurement."], "structure": {"origin_choice": 2, "cell": {"a": 9.389, "c": 6.835}, "sites": [["Ba", "8g", 0.25, 0.0188, 0.5635], ["Al", "2a", 0.75, 0.25, 0.75], ["As", "8g", 0.25, 0.5255, 0.0525]], "relaxed_in": "r²SCAN+rVV10", "starting_structure": "a calculated one from the Alexandria database"}, "values": {"unscreened_plasma_energy_of_free_electrons_eV": 1.64, "polarisation_of_plasmon_and_onset": "none, as they are those of the mean ε", "lowest_plasmon_eV": 10.32, "interband_onset_eV": null, "reflectance_percent": {"450 nm": 27, "550 nm": 25, "633 nm": 26, "650 nm": 25}, "permittivity_at_633_nm": {"ε1": 7.3, "ε2": 4.2}, "interband_ε2": {"0.5 eV": 12, "0.75 eV": 3.1, "1 eV": 3.0, "1.25 eV": 2.3, "1.5 eV": 2.7, "2 eV": 4.3, "3 eV": 5.5, "5 eV": 8.3}, "colour_CIELAB": {"L*": 58, "a*": 0, "b*": -3, "C*": 3}, "sunlight_absorbed_by_an_opaque_piece_percent": 74, "daylight_through_a_10_nm_film_percent": 61, "width_of_hyperbolic_range_eV": 0.0, "absorption_of_a_small_sphere_in_water_um2_per_um3": {"400 to 700 nm": 9.4, "700 to 1350 nm": 4.6}, "mean_interband_ε2_from_800_to_2500_nm": 3.5}, "ground_state": {"method": "r²SCAN+rVV10", "program": "dft", "energy_above_hull_meV_per_atom": 72, "magnetic_order": "none"}, "notes_on_the_results": {"notes": ["The free electrons' plasma energy is 1.64 eV (1.7 across c and 1.6 along c). The mean ε₁ first rises through zero at 0.79 eV, but with an ε₂ of 3.5 that is too damped to count as a plasmon. With such a loss a zero counts only if its width is under a fifth of its energy, and this one's width is 0.25 eV, which depends on the assumed damping. The lowest zero that is sharp, or has little loss, is the plasmon at 10.32 eV.", "Up to 8 eV, the mean ε₂ of the transitions between bands has a local peak of 9.2 at 4.5 eV. It is already over 1 at 0.3 eV, the lowest energy that is looked at, so no onset is given. A clear window, in which it stays under 1 just above the plasmon, is looked for only where the plasmon lies under 5 eV.", "Between 0.5 and 5 eV, a small sphere of it in water absorbs with its most prominent peak at 0.72 eV, where its cross-section for each volume is 16 μm² per μm³ and ε is −3.1 + 4.3i for the polarisation that absorbs most. By 5 eV that cross-section has risen further, to 46. The sphere's plasmon needs ε₁ near −3.5 and a small ε₂.", "From 0.74 eV to 0.81 eV, ε₁ is negative for one polarisation and positive for another. But to count as hyperbolic it has to be larger in size than ε₂ in both, and no such range is 0.05 eV wide. Within that stretch it comes nearest at 0.77 eV, where ε is −1.2 + 3.8i across c and 0.89 + 3.1i along c."]}, "run_times": {"this_property": ["r²SCAN+rVV10 single point with independent-particle optics (18 atoms, 175 k-points, 304 bands, k·p interpolation between the k-points): 90 s on 16 vCPUs (Intel Xeon)."]}}